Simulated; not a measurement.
{"formula": "Cs3MnF7", "space_group": "P4/mbm", "property": "phonon spectrum", "method": {"name": "harmonic phonons by finite displacements in r²SCAN+U", "program": "The DFT code for the forces and phonopy 4.13 for the interpolation, with our own scripts for the force constants and sums", "known_error": "In our tests of r²SCAN on magnetic insulators, mostly with a U, the highest optical frequency at Γ, without any longitudinal shift, was typically 1% from the measured one and at worst 35% (17 crystals), and the entropy, which lacks the spins' part, up to 22% too low (4)."}, "notes": ["The force constants are from frozen waves at 6 distinct wavevectors, on a superlattice that is at least 12 Å across.", "The LO–TO splitting is from Born charges and ε∞ found by perturbation theory with PBEsol+U, on the crystal as relaxed in PBEsol+U, with a U of 3.9 eV on Mn, so the longitudinal modes and the highest frequency are less sure than the rest.", "The optical frequencies at Γ are without the shift of the longitudinal modes.", "The sums over the modes are given whether or not the crystal survives to each temperature, and leave out anharmonicity, thermal expansion and the spins' part.", "An instability between the calculated wavevectors could be missed, as could a weak one to a uniform strain.", "The Debye temperature is that of a Debye spectrum with the same mean frequency, and can lie far from the usual one, which rests on the sound waves.", "The dispersion's lines are in the reciprocal axes of the conventional cell, and run from Γ up to the wave that doubles the primitive cell. A point with * is interpolated, which is least sure for the lowest branches, and can make a real mode imaginary. At ζ = 0 the longitudinal modes have their shift for that direction.", "The remaining notes are on the crystal's structure and ground state.", "In our tests on five chlorides and bromides, the gap in r²SCAN with a U was up to 1.5 eV too narrow. We have tested no fluoride, whose gap may be several eV too narrow.", "r²SCAN+U can choose the wrong magnetic order, or give one to a crystal that really has none."], "caution": "Some of these results are doubtful; see the notes after them.", "structure": {"cell": {"a": 8.337, "c": 6.24}, "sites": [["Cs", "2a", 0, 0, 0], ["Cs", "4h", 0.1914, 0.6914, 0.5], ["Mn", "2d", 0, 0.5, 0], ["F", "2b", 0, 0, 0.5], ["F", "4g", 0.1537, 0.6537, 0], ["F", "8k", 0.3919, 0.8919, 0.2072]], "relaxed_in": "r²SCAN+U (U = 1.7 eV on Mn)", "starting_structure": "a measured one from the Crystallography Open Database"}, "values": {"has_imaginary_modes": null, "highest_frequency_cm-1": 661, "optical_frequencies_at_gamma_cm-1": [42, 42, 44, 47, 50, 50, 53, 58, 61, 61, 67, 67, 67, 69, 78, 78, 78, 84, 84, 84, 86, 88, 88, 88, 89, 94, 94, 96, 107, 126, 126, 166, 166, 212, 214, 217, 217, 225, 230, 289, 290, 290, 290, 291, 298, 321, 321, 327, 327, 333, 333, 501, 501, 503, 511, 593, 593, 604, 604, 607, 609, 639, 639], "highest_longitudinal_frequency_at_gamma_cm-1": 654, "frequencies_at_zone_boundary_cm-1": {"M": [5, 5, 35, 35, 43, 43, 44, 44, 55, 55, 57, 57, 64, 64, 68, 68, 77, 77, 78, 78, 81, 81, 86, 86, 90, 90, 92, 92, 102, 102, 102, 102, 127, 127, 178, 178, 213, 213, 218, 218, 228, 228, 288, 288, 290, 290, 292, 292, 326, 326, 327, 327, 333, 333, 501, 501, 508, 508, 593, 593, 605, 605, 608, 608, 657, 657], "A": [25, 25, 38, 38, 47, 47, 49, 49, 52, 52, 60, 60, 62, 62, 70, 70, 72, 72, 81, 81, 84, 84, 90, 90, 92, 92, 95, 95, 102, 102, 127, 127, 139, 139, 168, 168, 214, 214, 218, 218, 230, 230, 287, 287, 288, 288, 297, 297, 324, 324, 326, 326, 339, 339, 504, 504, 507, 507, 593, 593, 601, 601, 630, 630, 636, 636], "X": [32, 32, 35, 35, 35, 35, 50, 50, 53, 53, 56, 56, 63, 63, 67, 67, 76, 76, 79, 79, 81, 81, 83, 83, 87, 87, 90, 90, 100, 100, 103, 103, 146, 146, 167, 167, 213, 213, 217, 217, 228, 228, 290, 290, 290, 290, 291, 291, 324, 324, 327, 327, 333, 333, 501, 501, 506, 506, 593, 593, 608, 608, 622, 622, 646, 646], "R": [36, 36, 39, 39, 43, 43, 47, 47, 52, 52, 60, 60, 64, 64, 69, 69, 75, 75, 81, 81, 85, 85, 87, 87, 89, 89, 91, 91, 104, 104, 140, 140, 146, 146, 153, 153, 214, 214, 217, 217, 230, 230, 287, 287, 291, 291, 298, 298, 323, 323, 325, 325, 339, 339, 504, 504, 507, 507, 593, 593, 610, 610, 626, 626, 632, 632], "Z": [36, 39, 39, 42, 42, 44, 44, 46, 52, 52, 54, 58, 67, 68, 68, 72, 73, 75, 76, 76, 79, 83, 83, 86, 93, 93, 95, 95, 109, 109, 127, 127, 134, 152, 164, 164, 213, 214, 216, 216, 227, 232, 286, 289, 292, 298, 298, 299, 322, 322, 324, 324, 335, 342, 502, 507, 507, 509, 592, 593, 601, 601, 613, 627, 627, 661]}, "dispersion_cm-1": {"(ζ, 0, 0)": {"ζ = 0": [0, 0, 0, 42, 44, 44, 47, 50, 52, 53, 58, 61, 63, 67, 67, 67, 69, 78, 79, 79, 83, 84, 85, 86, 88, 88, 89, 89, 94, 96, 103, 107, 126, 157, 166, 175, 212, 214, 217, 217, 225, 230, 289, 290, 290, 290, 291, 298, 321, 321, 327, 329, 333, 333, 501, 501, 503, 511, 593, 593, 604, 607, 609, 638, 639, 646], "ζ = 1/4*": [18, 19, 25, 39, 40, 44, 45, 49, 53, 54, 55, 61, 62, 67, 67, 70, 71, 77, 79, 79, 79, 83, 84, 85, 86, 88, 89, 89, 96, 99, 102, 106, 132, 156, 166, 171, 213, 214, 217, 217, 226, 229, 289, 290, 290, 290, 291, 295, 322, 323, 326, 329, 333, 333, 501, 501, 504, 509, 593, 593, 607, 609, 610, 633, 642, 646], "ζ = 1/2": [32, 32, 35, 35, 35, 35, 50, 50, 53, 53, 56, 56, 63, 63, 67, 67, 76, 76, 79, 79, 81, 81, 83, 83, 87, 87, 90, 90, 100, 100, 103, 103, 146, 146, 167, 167, 213, 213, 217, 217, 228, 228, 290, 290, 290, 290, 291, 291, 324, 324, 327, 327, 333, 333, 501, 501, 506, 506, 593, 593, 608, 608, 622, 622, 646, 646]}, "(ζ, ζ, 0)": {"ζ = 0": [0, 0, 0, 42, 44, 44, 47, 50, 52, 53, 58, 61, 63, 67, 67, 67, 69, 78, 79, 79, 83, 84, 85, 86, 88, 88, 89, 89, 94, 96, 103, 107, 126, 157, 166, 175, 212, 214, 217, 217, 225, 230, 289, 290, 290, 290, 291, 298, 321, 321, 327, 329, 333, 333, 501, 501, 503, 511, 593, 593, 604, 607, 609, 638, 639, 646], "ζ = 1/4*": [10, 26, 28, 38, 39, 45, 45, 51, 52, 53, 54, 58, 59, 67, 67, 72, 74, 77, 78, 79, 80, 81, 83, 86, 89, 89, 91, 91, 96, 100, 104, 105, 127, 150, 167, 176, 213, 214, 217, 218, 226, 229, 288, 290, 290, 291, 291, 293, 324, 324, 327, 328, 333, 333, 501, 501, 504, 510, 593, 593, 605, 608, 609, 625, 648, 652], "ζ = 1/2": [5, 5, 35, 35, 43, 43, 44, 44, 55, 55, 57, 57, 64, 64, 68, 68, 77, 77, 78, 78, 81, 81, 86, 86, 90, 90, 92, 92, 102, 102, 102, 102, 127, 127, 178, 178, 213, 213, 218, 218, 228, 228, 288, 288, 290, 290, 292, 292, 326, 326, 327, 327, 333, 333, 501, 501, 508, 508, 593, 593, 605, 605, 608, 608, 657, 657]}, "(0, 0, ζ)": {"ζ = 0": [0, 0, 0, 42, 42, 44, 47, 50, 50, 57, 58, 61, 61, 67, 67, 67, 69, 78, 79, 79, 83, 83, 84, 88, 88, 89, 89, 93, 94, 94, 96, 126, 126, 159, 166, 166, 212, 214, 217, 217, 225, 230, 289, 290, 290, 290, 291, 298, 321, 321, 327, 327, 333, 336, 501, 501, 503, 511, 593, 593, 604, 604, 609, 639, 639, 654], "ζ = 1/4*": [24, 24, 41, 41, 44, 44, 45, 46, 46, 57, 57, 60, 62, 68, 68, 70, 71, 76, 76, 77, 77, 84, 84, 85, 92, 92, 93, 93, 104, 104, 114, 126, 126, 154, 165, 165, 213, 214, 216, 216, 226, 231, 288, 289, 291, 294, 294, 298, 322, 322, 325, 325, 335, 338, 502, 504, 504, 510, 592, 593, 603, 603, 611, 633, 633, 657], "ζ = 1/2": [36, 39, 39, 42, 42, 44, 44, 46, 52, 52, 54, 58, 67, 68, 68, 72, 73, 75, 76, 76, 79, 83, 83, 86, 93, 93, 95, 95, 109, 109, 127, 127, 134, 152, 164, 164, 213, 214, 216, 216, 227, 232, 286, 289, 292, 298, 298, 299, 322, 322, 324, 324, 335, 342, 502, 507, 507, 509, 592, 593, 601, 601, 613, 627, 627, 661]}}, "density_of_states": {"bin_width_cm-1": 40, "percent_of_modes": [6, 25, 16, 5, 3, 9, 0, 9, 9, 0, 0, 0, 6, 0, 3, 7, 2]}, "mean_frequency_cm-1": 225, "mean_frequency_by_element_cm-1": {"Cs": 61, "Mn": 383, "F": 272}, "debye_temperature_of_the_mean_frequency_K": 431, "widest_gap_cm-1": 159, "branch_groups": [{"branches": 36, "range_cm-1": [0, 178], "kinetic_energy_percent": {"Cs": 50, "F": 45}}, {"branches": 4, "range_cm-1": [212, 218], "kinetic_energy_percent": {"F": 100}}, {"branches": 2, "range_cm-1": [225, 232], "kinetic_energy_percent": {"F": 100}}, {"branches": 6, "range_cm-1": [286, 299], "kinetic_energy_percent": {"F": 100}}, {"branches": 6, "range_cm-1": [321, 342], "kinetic_energy_percent": {"F": 80, "Mn": 20}}, {"branches": 4, "range_cm-1": [501, 511], "kinetic_energy_percent": {"F": 100}}, {"branches": 2, "range_cm-1": [592, 593], "kinetic_energy_percent": {"F": 100}}, {"branches": 6, "range_cm-1": [601, 661], "kinetic_energy_percent": {"F": 54, "Mn": 46}}], "zero_point_energy_meV_per_atom": 41.8, "vibrational_free_energy_meV_per_atom": {"50 K": 41, "100 K": 35, "200 K": 13, "298 K": -18, "600 K": -154, "1000 K": -393}, "vibrational_entropy_J_per_K_mol_atoms": {"50 K": 6.7, "100 K": 14.8, "200 K": 26.5, "298 K": 34.7, "600 K": 50.8, "1000 K": 63.2}, "isochoric_heat_capacity_J_per_K_mol_atoms": {"50 K": 9.2, "100 K": 14.3, "200 K": 19.4, "298 K": 21.7, "600 K": 24.0, "1000 K": 24.6}, "isochoric_specific_heat_at_298_K_J_per_g_K": 0.407, "mean_on_site_force_constant_N_per_m": {"Cs": 34, "Mn": 663, "F": 119}, "rms_displacement_along_one_axis_at_298_K_Å": null, "rms_displacement_along_one_axis_at_0_K_Å": null, "rms_displacement_by_axis_at_298_K_Å": null}, "ground_state": {"method": "r²SCAN+U", "program": "dft", "energy_above_hull_meV_per_atom": 0, "magnetic_order": "ferromagnetic", "kind_of_order_is_decided_in_this_method": false}, "notes_on_the_results": {"notes": ["The mode of 5 cm⁻¹ at M is within the calculation's noise of zero, and so might be imaginary.", "The zone's boundary is listed only where a wave doubles the cell. The softest mode there has 75% of its kinetic energy on Cs and 25% on F, and moves the atoms mostly perpendicular to c. Cs moves furthest.", "A mode at Γ or on the zone's boundary is too soft, beside the calculation's noise, to be sure of its frequency or that it's real, so the displacements are unsettled and may be far off, and the sums at 50 to 200 K are less sure than the rest.", "The forces are those of its calculated ferromagnetic order at 0 K.", "The remaining notes are on the crystal's structure and ground state.", "The magnetic order is undecided, since the lowest states are too close to rank with confidence."]}, "run_times": {"this_property": ["r²SCAN+U single point (22 atoms, 64 k-points, spin-polarised): 48 s on 4 vCPUs (AMD EPYC).", "r²SCAN+U single point, 52 runs (spin-polarised): from 28 s (22 atoms, 64 k-points) to 73 s (44 atoms, 32 k-points) on 16 vCPUs (AMD EPYC), summing to 44 min.", "PBEsol+U single point, 2 runs (22 atoms, spin-polarised): 17 s (24 k-points) and 29 s (96 k-points) on 4 vCPUs (AMD EPYC).", "PBEsol+U relaxation (22 atoms, 24 k-points, spin-polarised, 5 steps): 13 s on 16 vCPUs (AMD EPYC).", "PBEsol+U single point with band energies, 2 runs (22 atoms, 96 k-points, spin-polarised): 17 s (bands at 59 k-points) and 17 s (bands at 28 k-points) on 16 vCPUs (AMD EPYC).", "PBEsol+U DFPT permittivity and Born charges with their ground state (22 atoms, 54 k-points, further k-points of its own for the field's response, spin-polarised): 42 s on 16 vCPUs (AMD EPYC).", "phonopy, phonon spectrum and thermal properties from given force constants (22 atoms): 4 s on 4 vCPUs (AMD EPYC).", "phonopy, phonon density of states from given force constants (22 atoms): 3 s on 4 vCPUs (AMD EPYC).", "phonopy, phonon dispersion from given force constants (22 atoms): 3 s on 4 vCPUs (AMD EPYC).", "Together these used 12 vCPU-hours."]}}